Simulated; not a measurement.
{"formula": "Cu3Au4Ga2", "space_group": "C2/m", "property": "plasma frequency and Fermi velocity", "method": {"name": "r²SCAN", "program": "The DFT code and BoltzTraP2 26.3.1", "known_error": "In our tests on 28 metals, its plasma frequencies missed the measured ones by 13% in the median and were mostly too high, most of all in the magnets Fe and FeSn, at 1.7 and 2.6 times the measured."}, "notes": ["BoltzTraP2 interpolated the bands from 6666 irreducible k-points. The sums over the Fermi surface are at 300 K, without spin–orbit coupling. The plasma frequency is Drude's, unscreened. All electrons are taken to have one mean free path λ, which isn't calculated. Correlations that make electrons heavier are left out."], "values": {"plasma_frequency_eV": 7.63, "rms_fermi_velocity_1e5_m_per_s": 10.7, "resistivity_times_mean_free_path_1e-16_ohm_m2": 9.28, "lowest_plasma_frequency_eV": 6.91, "highest_plasma_frequency_eV": 8.33, "resistivity_times_mean_free_path_along_best_axis_1e-16_ohm_m2": 7.93, "resistivity_times_mean_free_path_along_worst_axis_1e-16_ohm_m2": 10.9}, "structure": {"cell": {"a": 8.499, "b": 3.986, "c": 8.213, "beta": 103.87}, "sites": [["Cu", "2a", 0, 0, 0], ["Cu", "4i", 0.3378, 0, 0.4509], ["Au", "4i", 0.0168, 0, 0.3345], ["Au", "4i", 0.3385, 0, 0.1086], ["Ga", "4i", 0.3177, 0, 0.7627]], "relaxed_in": "r²SCAN", "starting_structure": "a calculated one from the Alexandria database"}, "ground_state": {"method": "r²SCAN", "program": "dft", "energy_above_hull_meV_per_atom": 45, "magnetic_order": "none"}, "notes_on_the_results": {"notes": ["The plasma frequency is 8.33 eV at 12° from a, 7.57 along b and 6.91 at 12° from the normal to the ab plane, with a root mean square of 7.63. On their own k-mesh, these sums have 0.29 states per eV and atom at the Fermi level.", "The resistivity times λ is 7.93 × 10⁻¹⁶ Ω m² at 9° from a, 9.44 along b and 10.9 at 9° from the normal to the ab plane, with a harmonic mean of 9.28.", "The remaining notes are on the crystal's structure and ground state.", "The crystal's relaxation began in space group P-1 with 9 atoms in the primitive cell, and ended within 0.03 Å of the higher symmetry of space group C2/m."]}, "run_times": {"this_property": ["r²SCAN single point with band energies, 14 runs (9 atoms, 360 k-points): from 17 s (bands at 767 k-points) to 45 s (bands at 1,111 k-points) on 16 vCPUs, summing to 7.1 min.", "BoltzTraP2, band interpolation and Boltzmann transport, 3 runs (9 atoms, 6 bands): from 12 s (302 irreducible k-points) to 30 s (2,302 irreducible k-points) on 4 vCPUs (Intel Xeon), summing to 54 s.", "BoltzTraP2, band interpolation and Boltzmann transport (9 atoms, 6 bands, 6,666 irreducible k-points): 97 s on 32 vCPUs (AMD EPYC).", "Together these used 2.8 vCPU-hours."]}}